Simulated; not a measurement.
{"series": "Responses to fields and strains: AlN with n Sc on cation sites, in a cell of 48 formula units, as a film at +2% strain", "what_changes": "the number n", "about": "These values are gathered from the members' own records, and the series may have further members that aren't given here. A pair of members is compared in the methods that have both. The methods disagree on it if two put it in opposite orders, each by more than any stated margin, and it's otherwise too close to tell if one is within that margin. Signs are counted likewise. A percentage is null where the mean size is within the margin. Agreement between methods doesn't show that they're right.", "quantities": [{"quantity": "the wurtzite phase's static permittivity along c", "methods_and_checks": ["DFT, for one domain at 0 K, from structures that the learned potential PET-MAD proposed. Each functional has its own relaxations. Against measurements, the static permittivity of stress-free cells in r²SCAN+rVV10 had errors of −35 to +15% (9 values) in AlN and its alloys."], "members": [{"member": "n = 0 (Al48N48)", "r²SCAN+rVV10": 9.54, "r²SCAN": 9.54, "PBEsol": 10.27, "LDA": 9.99}, {"member": "n = 4 (Al44Sc4N48)", "r²SCAN+rVV10": 10.63, "r²SCAN": 10.63, "PBEsol": 11.46, "LDA": 11.19}, {"member": "n = 8 (Al40Sc8N48)", "r²SCAN+rVV10": 11.93, "r²SCAN": 11.92, "PBEsol": 12.88, "LDA": 12.64}, {"member": "n = 12 (Al36Sc12N48)", "r²SCAN+rVV10": 13.39, "r²SCAN": 13.36, "PBEsol": 14.54, "LDA": 14.35}, {"member": "n = 16 (Al32Sc16N48)", "r²SCAN+rVV10": 14.95, "r²SCAN": 14.81, "PBEsol": 16.49, "LDA": 16.45}, {"member": "n = 20 (Al28Sc20N48)", "r²SCAN+rVV10": 17.65, "r²SCAN": 17.07, "PBEsol": 20.6, "LDA": 21.69}, {"member": "n = 24 (Al24Sc24N48)", "r²SCAN+rVV10": 24.7, "r²SCAN": 23.27}], "agreement": {"margin": 0.05, "all methods": {"on_each_member's_sign": {"agree": 7, "disagree": 0}, "on_each_pair's_order": {"agree": 21, "disagree": 0}}, "r²SCAN against r²SCAN+rVV10": {"on_each_member's_sign": {"agree": 7, "disagree": 0}, "on_each_pair's_order": {"agree": 21, "disagree": 0}, "mean_difference": -0.313, "mean_absolute_difference_as_percent_of_the_mean_size": 2.1, "mean_absolute_difference_in_changes_between_members_as_percent_of_their_mean_size": 8.9}, "PBEsol against r²SCAN+rVV10": {"on_each_member's_sign": {"agree": 6, "disagree": 0}, "on_each_pair's_order": {"agree": 15, "disagree": 0}, "mean_difference": 1.36, "mean_absolute_difference_as_percent_of_the_mean_size": 10.4, "mean_absolute_difference_in_changes_between_members_as_percent_of_their_mean_size": 24.4}, "LDA against r²SCAN+rVV10": {"on_each_member's_sign": {"agree": 6, "disagree": 0}, "on_each_pair's_order": {"agree": 15, "disagree": 0}, "mean_difference": 1.37, "mean_absolute_difference_as_percent_of_the_mean_size": 10.5, "mean_absolute_difference_in_changes_between_members_as_percent_of_their_mean_size": 38.2}}}, {"quantity": "the wurtzite phase's e33, in C/m²", "methods_and_checks": ["DFT, for one domain at 0 K, from structures that the learned potential PET-MAD proposed. Each functional has its own relaxations. Against measurements, the constants e of stress-free cells in r²SCAN+rVV10 had errors of −13 to +24% (14 values) in AlN and its alloys."], "members": [{"member": "n = 0 (Al48N48)", "r²SCAN+rVV10": 1.9, "r²SCAN": 1.85, "PBEsol": 2.0, "LDA": 2.07}, {"member": "n = 4 (Al44Sc4N48)", "r²SCAN+rVV10": 2.22, "r²SCAN": 2.16, "PBEsol": 2.35, "LDA": 2.44}, {"member": "n = 8 (Al40Sc8N48)", "r²SCAN+rVV10": 2.57, "r²SCAN": 2.48, "PBEsol": 2.72, "LDA": 2.85}, {"member": "n = 12 (Al36Sc12N48)", "r²SCAN+rVV10": 2.88, "r²SCAN": 2.79, "PBEsol": 3.1, "LDA": 3.25}, {"member": "n = 16 (Al32Sc16N48)", "r²SCAN+rVV10": 3.29, "r²SCAN": 3.17, "PBEsol": 3.61, "LDA": 3.81}, {"member": "n = 20 (Al28Sc20N48)", "r²SCAN+rVV10": 3.93, "r²SCAN": 3.73, "PBEsol": 4.49, "LDA": 4.97}, {"member": "n = 24 (Al24Sc24N48)", "r²SCAN+rVV10": 5.03, "r²SCAN": 4.61}], "agreement": {"margin": 0.015, "all methods": {"on_each_member's_sign": {"agree": 7, "disagree": 0}, "on_each_pair's_order": {"agree": 21, "disagree": 0}}, "r²SCAN against r²SCAN+rVV10": {"on_each_member's_sign": {"agree": 7, "disagree": 0}, "on_each_pair's_order": {"agree": 21, "disagree": 0}, "mean_difference": -0.147, "mean_absolute_difference_as_percent_of_the_mean_size": 4.7, "mean_absolute_difference_in_changes_between_members_as_percent_of_their_mean_size": 10.5}, "PBEsol against r²SCAN+rVV10": {"on_each_member's_sign": {"agree": 6, "disagree": 0}, "on_each_pair's_order": {"agree": 15, "disagree": 0}, "mean_difference": 0.247, "mean_absolute_difference_as_percent_of_the_mean_size": 8.8, "mean_absolute_difference_in_changes_between_members_as_percent_of_their_mean_size": 21.5}, "LDA against r²SCAN+rVV10": {"on_each_member's_sign": {"agree": 6, "disagree": 0}, "on_each_pair's_order": {"agree": 15, "disagree": 0}, "mean_difference": 0.433, "mean_absolute_difference_as_percent_of_the_mean_size": 15.5, "mean_absolute_difference_in_changes_between_members_as_percent_of_their_mean_size": 39.1}}}, {"quantity": "the wurtzite phase's d33 with its plane clamped, in pm/V", "methods_and_checks": ["DFT, for one domain at 0 K, from structures that the learned potential PET-MAD proposed. Each functional has its own relaxations. Against measurements, the constants d of stress-free cells in r²SCAN+rVV10 had errors of −22 to +28% (9 values) in AlN and its alloys."], "members": [{"member": "n = 0 (Al48N48)", "r²SCAN+rVV10": 5.85, "r²SCAN": 5.7, "PBEsol": 6.8, "LDA": 6.71}, {"member": "n = 4 (Al44Sc4N48)", "r²SCAN+rVV10": 8.12, "r²SCAN": 7.84, "PBEsol": 9.56, "LDA": 9.56}, {"member": "n = 8 (Al40Sc8N48)", "r²SCAN+rVV10": 11.08, "r²SCAN": 10.6, "PBEsol": 13.27, "LDA": 13.48}, {"member": "n = 12 (Al36Sc12N48)", "r²SCAN+rVV10": 14.42, "r²SCAN": 13.79, "PBEsol": 17.95, "LDA": 18.39}, {"member": "n = 16 (Al32Sc16N48)", "r²SCAN+rVV10": 20.3, "r²SCAN": 19.09, "PBEsol": 26.54, "LDA": 27.8}, {"member": "n = 20 (Al28Sc20N48)", "r²SCAN+rVV10": 31.39, "r²SCAN": 28.79, "PBEsol": 46.02, "LDA": 55.58}, {"member": "n = 24 (Al24Sc24N48)", "r²SCAN+rVV10": 51.47, "r²SCAN": 41.43}], "agreement": {"margin": 0.05, "all methods": {"on_each_member's_sign": {"agree": 7, "disagree": 0}, "on_each_pair's_order": {"agree": 21, "disagree": 0}}, "r²SCAN against r²SCAN+rVV10": {"on_each_member's_sign": {"agree": 7, "disagree": 0}, "on_each_pair's_order": {"agree": 21, "disagree": 0}, "mean_difference": -2.2, "mean_absolute_difference_as_percent_of_the_mean_size": 10.8, "mean_absolute_difference_in_changes_between_members_as_percent_of_their_mean_size": 18.2}, "PBEsol against r²SCAN+rVV10": {"on_each_member's_sign": {"agree": 6, "disagree": 0}, "on_each_pair's_order": {"agree": 15, "disagree": 0}, "mean_difference": 4.83, "mean_absolute_difference_as_percent_of_the_mean_size": 31.8, "mean_absolute_difference_in_changes_between_members_as_percent_of_their_mean_size": 50.2}, "LDA against r²SCAN+rVV10": {"on_each_member's_sign": {"agree": 6, "disagree": 0}, "on_each_pair's_order": {"agree": 15, "disagree": 0}, "mean_difference": 6.73, "mean_absolute_difference_as_percent_of_the_mean_size": 44.3, "mean_absolute_difference_in_changes_between_members_as_percent_of_their_mean_size": 81.4}}}, {"quantity": "the wurtzite phase's thickness coupling kt², in %", "methods_and_checks": ["DFT, for one domain at 0 K, from structures that the learned potential PET-MAD proposed. Each functional has its own relaxations. Against measurements, the coupling of stress-free cells in r²SCAN+rVV10 had errors of −4 to +94% (7 values) in AlN and its alloys."], "members": [{"member": "n = 0 (Al48N48)", "r²SCAN+rVV10": 11.6, "r²SCAN": 11.1, "PBEsol": 13.0, "LDA": 13.6}, {"member": "n = 4 (Al44Sc4N48)", "r²SCAN+rVV10": 16.1, "r²SCAN": 15.3, "PBEsol": 18.2, "LDA": 19.1}, {"member": "n = 8 (Al40Sc8N48)", "r²SCAN+rVV10": 21.2, "r²SCAN": 20.0, "PBEsol": 24.1, "LDA": 25.5}, {"member": "n = 12 (Al36Sc12N48)", "r²SCAN+rVV10": 25.9, "r²SCAN": 24.5, "PBEsol": 30.2, "LDA": 32.0}, {"member": "n = 16 (Al32Sc16N48)", "r²SCAN+rVV10": 33.6, "r²SCAN": 31.6, "PBEsol": 39.6, "LDA": 42.1}, {"member": "n = 20 (Al28Sc20N48)", "r²SCAN+rVV10": 44.1, "r²SCAN": 41.5, "PBEsol": 53.1, "LDA": 59.0}, {"member": "n = 24 (Al24Sc24N48)", "r²SCAN+rVV10": 54.2, "r²SCAN": 48.1}], "agreement": {"margin": 0.15, "all methods": {"on_each_member's_sign": {"agree": 7, "disagree": 0}, "on_each_pair's_order": {"agree": 21, "disagree": 0}}, "r²SCAN against r²SCAN+rVV10": {"on_each_member's_sign": {"agree": 7, "disagree": 0}, "on_each_pair's_order": {"agree": 21, "disagree": 0}, "mean_difference": -2.09, "mean_absolute_difference_as_percent_of_the_mean_size": 7.1, "mean_absolute_difference_in_changes_between_members_as_percent_of_their_mean_size": 10.8}, "PBEsol against r²SCAN+rVV10": {"on_each_member's_sign": {"agree": 6, "disagree": 0}, "on_each_pair's_order": {"agree": 15, "disagree": 0}, "mean_difference": 4.28, "mean_absolute_difference_as_percent_of_the_mean_size": 16.9, "mean_absolute_difference_in_changes_between_members_as_percent_of_their_mean_size": 23.3}, "LDA against r²SCAN+rVV10": {"on_each_member's_sign": {"agree": 6, "disagree": 0}, "on_each_pair's_order": {"agree": 15, "disagree": 0}, "mean_difference": 6.47, "mean_absolute_difference_as_percent_of_the_mean_size": 25.4, "mean_absolute_difference_in_changes_between_members_as_percent_of_their_mean_size": 37.7}}}, {"quantity": "the wurtzite phase's C33, in GPa", "methods_and_checks": ["DFT, for one domain at 0 K, from structures that the learned potential PET-MAD proposed. Each functional has its own relaxations. Against measurements, the stiffness of stress-free cells in r²SCAN+rVV10 had errors of −16 to +14% (19 values) in AlN and its alloys."], "members": [{"member": "n = 0 (Al48N48)", "r²SCAN+rVV10": 324.0, "r²SCAN": 325.0, "PBEsol": 295.0, "LDA": 308.0}, {"member": "n = 4 (Al44Sc4N48)", "r²SCAN+rVV10": 274.0, "r²SCAN": 276.0, "PBEsol": 246.0, "LDA": 255.0}, {"member": "n = 8 (Al40Sc8N48)", "r²SCAN+rVV10": 232.0, "r²SCAN": 234.0, "PBEsol": 205.0, "LDA": 211.0}, {"member": "n = 12 (Al36Sc12N48)", "r²SCAN+rVV10": 200.0, "r²SCAN": 202.0, "PBEsol": 173.0, "LDA": 177.0}, {"member": "n = 16 (Al32Sc16N48)", "r²SCAN+rVV10": 162.0, "r²SCAN": 166.0, "PBEsol": 136.0, "LDA": 137.0}, {"member": "n = 20 (Al28Sc20N48)", "r²SCAN+rVV10": 125.0, "r²SCAN": 129.0, "PBEsol": 98.0, "LDA": 89.0}, {"member": "n = 24 (Al24Sc24N48)", "r²SCAN+rVV10": 98.0, "r²SCAN": 111.0}], "agreement": {"margin": 1.5, "all methods": {"on_each_member's_sign": {"agree": 7, "disagree": 0}, "on_each_pair's_order": {"agree": 21, "disagree": 0}}, "r²SCAN against r²SCAN+rVV10": {"on_each_member's_sign": {"agree": 7, "disagree": 0}, "on_each_pair's_order": {"agree": 21, "disagree": 0}, "mean_difference": 4.0, "mean_absolute_difference_as_percent_of_the_mean_size": 2.0, "mean_absolute_difference_in_changes_between_members_as_percent_of_their_mean_size": 4.0}, "PBEsol against r²SCAN+rVV10": {"on_each_member's_sign": {"agree": 6, "disagree": 0}, "on_each_pair's_order": {"agree": 15, "disagree": 0}, "mean_difference": -27.3, "mean_absolute_difference_as_percent_of_the_mean_size": 12.5, "mean_absolute_difference_in_changes_between_members_as_percent_of_their_mean_size": 1.3}, "LDA against r²SCAN+rVV10": {"on_each_member's_sign": {"agree": 6, "disagree": 0}, "on_each_pair's_order": {"agree": 15, "disagree": 0}, "mean_difference": -23.3, "mean_absolute_difference_as_percent_of_the_mean_size": 10.6, "mean_absolute_difference_in_changes_between_members_as_percent_of_their_mean_size": 8.8}}}]}